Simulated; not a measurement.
{"formula": "Mg3BiSb", "space_group": "P3m1", "property": "Pockels effect", "method": {"name": "r²SCAN perturbation theory for χ⁽²⁾, the Raman tensors and the Born charges, and r²SCAN+rVV10 finite displacements for the vibrations at Γ, in a clamped cell at 0 K and at low optical frequency", "program": "The DFT code, with our own scripts for combining those by Veithen, Gonze and Ghosez's formula", "known_error": "In our tests on three crystals whose gaps in r²SCAN are under 1.5 eV, CdSe's r was 0.9 times the measured one, GaAs's 1.4 times, and CuCl's had the wrong sign."}, "notes": ["r is in Voigt's notation, with x along a and z along c. Symmetry gives the entries that aren't listed, and all change sign in the inverted crystal.", "Each largest value is over all polarisations of the light and directions of the field. The field's sense, which isn't given, is the one that makes r positive, and its parts' signs follow that.", "A field E changes the refractive index n by −n³rE/2.", "If spin–orbit coupling, which this response leaves out, makes the real gap narrower than r²SCAN's is without it, the electrons' response is probably larger, and if it closes or inverts the gap these values don't hold.", "The tests that give the known error had no compound of Bi.", "The remaining notes are on the crystal's structure and ground state.", "The ground state's two gaps alone don't show whether spin–orbit coupling has inverted the bands.", "Without spin–orbit coupling, the gap in r²SCAN+rVV10 of a compound of Pb, Bi or Po can be far wider than the real one, as it is in PbTe and Bi₂Te₃.", "With spin–orbit coupling a gap in r²SCAN+rVV10 is usually too narrow, unless the bands are inverted, so it needn't be nearer the real one than the gap without."], "values": {"largest_r_pm_per_V": 0.22, "largest_n3r_pm_per_V": 10.0, "largest_n3r_over_the_permittivity_along_the_field_pm_per_V": 0.38, "of_the_largest_r": {"light_polarised": "at θ = 59° from z and φ = 30° from x", "field": "at θ = 75° from z and φ = −150° from x", "electrons_part_pm_per_V": -0.02, "ions_part_pm_per_V": 0.24, "clamped_permittivity_along_the_field": 26.4, "vibrations_that_give_most": [{"frequency_cm-1": 124, "part_pm_per_V": 0.3, "kinetic_energy": "94% on Mg"}, {"frequency_cm-1": 216, "part_pm_per_V": -0.13, "kinetic_energy": "88% on Mg"}, {"frequency_cm-1": 142, "part_pm_per_V": -0.1, "kinetic_energy": "82% on Mg and 15% on Sb"}]}, "of_the_largest_n3r": {"light_polarised": "at θ = 52° from z and φ = 30° from x", "field": "at θ = 85° from z and φ = −150° from x", "refractive_index": 3.583, "r_pm_per_V": 0.22, "electrons_part_pm_per_V": -0.08, "ions_part_pm_per_V": 0.3, "vibrations_that_give_most": [{"frequency_cm-1": 124, "part_pm_per_V": 0.31, "kinetic_energy": "94% on Mg"}, {"frequency_cm-1": 216, "part_pm_per_V": -0.12, "kinetic_energy": "88% on Mg"}]}, "r_pm_per_V": {"r33": -0.17, "r51": -0.16, "r13": 0.14, "r22": 0.1}, "electrons_parts_pm_per_V": {"r33": -0.05, "r51": 0.18, "r13": 0.2, "r22": 0.13}, "ions_parts_pm_per_V": {"r33": -0.12, "r51": -0.34, "r13": -0.06, "r22": -0.03}, "refractive_indices_for_light_polarised": {"across c": 3.495, "along c": 3.74}}, "structure": {"cell": {"a": 4.599, "c": 7.295}, "sites": [["Mg", "1a", 0, 0, 0], ["Mg", "1b", "1/3", "2/3", 0.2624], ["Mg", "1c", "2/3", "1/3", 0.6403], ["Bi", "1a", 0, 0, 0.412], ["Sb", "1b", "1/3", "2/3", 0.8627]], "relaxed_in": "r²SCAN+rVV10", "starting_structure": "a calculated one from the Materials Project"}, "ground_state": {"method": "r²SCAN+rVV10", "program": "dft", "energy_above_hull_meV_per_atom": 6, "magnetic_order": "none"}, "notes_on_the_results": {"notes": ["The electrons' response keeps r²SCAN's own gap, which is about 0.5 eV on its k-mesh, though a mesh can miss the band edges. The cell is clamped, as above its acoustic resonances, so the part that a piezoelectric strain adds is left out.", "The ratio of n³r to the clamped permittivity along the field is largest for about the same light and field as n³r. That permittivity is 26.3."]}, "run_times": {"this_property": ["r²SCAN DFPT Raman tensors and χ⁽²⁾ with their ground state (5 atoms, 100 k-points, 800-point k-mesh for the density and further k-points of its own for the field's response): 6.9 min on 16 vCPUs (AMD EPYC).", "r²SCAN+rVV10 finite-difference Γ-point phonons with their ground state (5 atoms, 240 k-points): 82 s on 4 vCPUs (Intel Xeon Platinum 8488C).", "r²SCAN DFPT permittivity and Born charges with their ground state (5 atoms, 240 k-points, further k-points of its own for the field's response): 1.7 min on 4 vCPUs (Intel Xeon 6975P-C).", "Together these used 2.0 vCPU-hours."]}}